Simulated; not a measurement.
{"formula": "ScIn3S6", "space_group": "R3", "property": "Seebeck coefficient against doping and temperature", "of": {"carriers": "electrons"}, "method": {"name": "Boltzmann equation at a constant relaxation time, on r²SCAN's bands with spin–orbit coupling", "program": "The DFT code and BoltzTraP2 26.3.1", "known_error": "In our only tests with gaps over 1 eV in r²SCAN, on three oxides and TiCoSb, whose gaps reach 2.2 eV, it fell short of all 14 measured coefficients, typically by a third."}, "notes": ["BoltzTraP2 interpolated the bands from 176 k-points that symmetry leaves distinct, and misses further points near the edges by about 2 meV.", "Each mass is that of one parabolic band with as many electrons and the same conductivity or Seebeck coefficient.", "The values without an axis are for grains of all orientations side by side.", "While one sign of carrier conducts, the coefficient depends on how the relaxation time changes with energy, and not on its length. The second set of values has scattering in proportion to the density of states, which in doped crystals missed measurements by more, nearly always falling short, and sometimes had the wrong sign.", "Doping only moves the Fermi level in the static crystal's bands, which is crude at 10²¹ per cm³. Phonon drag and polarons are left out, and whether the crystal can be so doped or so heated isn't calculated.", "The remaining notes are on the crystal's structure and ground state.", "The gap in r²SCAN is typically 20 to 30% too narrow, by our tests."], "structure": {"cell": {"a": 6.57, "c": 17.694}, "sites": [["Sc", "3a", 0, 0, 0], ["In", "3a", 0, 0, 0.2049], ["In", "3a", 0, 0, 0.4971], ["In", "3a", 0, 0, 0.7025], ["S", "9b", 0.0022, 0.701, 0.0978], ["S", "9b", 0.0077, 0.3085, 0.5984]], "relaxed_in": "r²SCAN", "starting_structure": "a calculated one from the Alexandria database"}, "values": {"net_doping_per_cm3": [1e+18, 1e+19, 1e+20, 1e+21], "seebeck_coefficient_microvolt_per_K": {"300 K": [-439, -246, -90, -58], "600 K": [-540, -344, -168, -87], "900 K": [-620, -423, -239, -112]}, "seebeck_coefficient_with_scattering_by_density_of_states_microvolt_per_K": {"300 K": [-378, -191, -49, 58], "600 K": [-471, -275, -98, 32], "900 K": [-533, -336, -148, 4]}, "seebeck_coefficient_by_axis_microvolt_per_K": {"a": {"300 K": [-439, -246, -91, -60], "600 K": [-543, -348, -173, -90], "900 K": [-625, -429, -245, -116]}, "c": {"300 K": [-440, -247, -83, -44], "600 K": [-526, -329, -146, -63], "900 K": [-594, -396, -210, -89]}}, "conductivity_over_relaxation_time_1e18_per_ohm_m_s": {"300 K": [0.06, 0.6, 5.6, 32], "600 K": [0.054, 0.54, 4.9, 28], "900 K": [0.042, 0.42, 3.8, 24]}, "conductivity_over_relaxation_time_by_axis_1e18_per_ohm_m_s": {"a": {"300 K": [0.073, 0.72, 6.8, 42], "600 K": [0.066, 0.65, 6.1, 37], "900 K": [0.052, 0.52, 4.8, 31]}, "c": {"300 K": [0.036, 0.36, 3.3, 11], "600 K": [0.031, 0.31, 2.7, 10], "900 K": [0.022, 0.22, 1.9, 9.2]}}, "fermi_level_above_the_conduction_band_bottom_eV": {"300 K": [-0.06, 0.0, 0.11, 0.34], "600 K": [-0.19, -0.07, 0.08, 0.3], "900 K": [-0.36, -0.17, 0.02, 0.26]}, "conductivity_mass_in_electron_masses": {"300 K": [0.47, 0.47, 0.5, 0.89], "600 K": [0.52, 0.52, 0.57, 1.0], "900 K": [0.67, 0.68, 0.73, 1.2]}, "seebeck_mass_in_electron_masses": {"300 K": [0.66, 0.66, 0.68, 2.0], "600 K": [0.72, 0.72, 0.78, 1.5], "900 K": [0.89, 0.89, 0.96, 1.4]}, "highest_power_factor_over_relaxation_time_1e10_W_per_m_K2_s": {"300 K": 11, "600 K": 21, "900 K": 31}, "doping_at_that_power_factor_per_cm3": {"300 K": 1e+21, "600 K": 1e+21, "900 K": 7e+20}, "seebeck_coefficient_at_that_power_factor_microvolt_per_K": {"300 K": -58, "600 K": -87, "900 K": -126}, "with_a_coefficient_of_at_least_100_microvolt_per_K": {"highest_power_factor_over_relaxation_time_1e10_W_per_m_K2_s": {"300 K": 4.9, "600 K": 18}, "doping_at_that_power_factor_per_cm3": {"300 K": 4e+19, "600 K": 5e+20}, "seebeck_coefficient_at_that_power_factor_microvolt_per_K": {"300 K": -136, "600 K": -100}}, "gap_of_these_bands_eV": 1.88}, "ground_state": {"method": "r²SCAN", "program": "dft", "energy_above_hull_meV_per_atom": 38, "magnetic_order": "none"}, "notes_on_the_results": {"notes": ["The bands have a gap of 1.88 eV, against a gap of 1.89 eV without spin–orbit coupling.", "Within 0.3 eV of their bottom, the conduction bands have minima at the zone-boundary point k = (0, 0, 1.5) (one valley) and at Γ (one valley, 0.01 eV higher). Here k is in the reciprocal axes of the conventional cell. Valleys with a barrier of under 15 meV between them count as one.", "The highest power factor is sought among the dopings of 10¹⁷ to 10²¹ per cm³ that give the coefficient the carriers' own sign, and leave the Fermi level within 0.5 eV of the gap. At 300 and 600 K it is still rising at one of those limits. At 300 and 600 K its coefficient is under 100 μV/K in size, so the carriers' own conduction of heat would leave a poor thermoelectric."]}, "run_times": {"this_property": ["r²SCAN+SOC single point with band energies, 3 runs (10 atoms, 50 k-points): from 11 s (bands at 27 k-points) to 39 s (bands at 149 k-points) on 16 vCPUs (AMD EPYC), summing to 63 s.", "BoltzTraP2, band interpolation and Boltzmann transport (10 atoms, 20 bands, 176 irreducible k-points): 7 s on 4 vCPUs (AMD EPYC).", "BoltzTraP2, band interpolation and search for valleys (10 atoms, 20 bands, 176 irreducible k-points): 5 s on 4 vCPUs (AMD EPYC).", "Together these used 18 vCPU-minutes."]}}